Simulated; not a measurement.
{"formula": "TlAgCeCl6", "space_group": "P-31c", "property": "spin–orbit splittings at the band edges", "method": {"name": "r²SCAN with spin–orbit coupling", "program": "dft", "known_error": "In our tests on 11 semiconductors with no atom heavier than tellurium, r²SCAN's split-off energies were typically 5% under the measured ones (in Carrier and Wei, arXiv:cond-mat/0403409), while its gaps are usually too narrow, and its spin splittings have had only one test against measurement (Sakano et al., arXiv:1205.3005)."}, "notes": ["The bands, and so the gap, were made self-consistent with spin–orbit coupling, with no atom moved.", "The crystal has an inversion, which with time reversal keeps every level twofold, so no band's spins are split.", "The remaining notes are on the crystal's structure and ground state.", "r²SCAN+rVV10 puts Cu's and Ag's filled d levels too high, so such a compound's gap is typically 1 to 2 eV too narrow, and can close.", "With spin–orbit coupling a gap in r²SCAN+rVV10 is usually too narrow, so it needn't be nearer the real one than the gap without."], "values": {"r²SCAN_gap_without_the_coupling_eV": 0.6, "r²SCAN_gap_with_the_coupling_eV": 0.5, "valence_top_at": "H", "conduction_bottom_at": "M", "valence_spin_splitting_meV": 0, "valence_spin_splitting_coefficient_α_eV_Å": 0, "conduction_spin_splitting_meV": 0, "conduction_spin_splitting_coefficient_α_eV_Å": 0}, "structure": {"cell": {"a": 6.851, "c": 13.601}, "sites": [["Tl", "2b", 0, 0, 0], ["Ag", "2c", "1/3", "2/3", 0.25], ["Ce", "2d", "2/3", "1/3", 0.25], ["Cl", "12i", 0.0086, 0.3688, 0.6358]], "relaxed_in": "r²SCAN+rVV10", "starting_structure": "a calculated one from the Alexandria database"}, "ground_state": {"method": "r²SCAN+rVV10", "program": "dft", "energy_above_hull_meV_per_atom": 47, "magnetic_order": "none"}, "notes_on_the_results": {"notes": ["Without the coupling, neither edge is a threefold level that lies clear of the other bands, so no split-off energy is given."]}, "run_times": {"this_property": ["r²SCAN single point, 2 runs (18 atoms): 25 s (32 k-points) and 33 s (75 k-points) on 4 vCPUs (Intel Xeon).", "r²SCAN single point with band energies, 3 runs (18 atoms, 48 k-points): from 7 s (bands at 16 k-points) to 26 s (bands at 42 k-points) on 16 vCPUs, summing to 45 s.", "r²SCAN+SOC single point with band energies (18 atoms, 32 k-points, with a search for the band edges over many further k-points): 34 s on 16 vCPUs (Intel Xeon).", "Together these used 25 vCPU-minutes."]}}